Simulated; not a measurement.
{"formula": "TmFeO3", "space_group": "Pnma", "property": "lattice thermal conductivity", "of": {"temperature_K": 600}, "method": {"name": "the phonons' Boltzmann equation with three-phonon, four-phonon and isotope scattering but none by spins, and wave-like tunnelling between branches, on forces from r²SCAN+U", "program": "Our DFT code, phono3py 4.13 and FourPhonon 1.3, with our own scripts for the force constants", "known_error": "In our test of r²SCAN near 300 K on 7 crystals with such strongly damped phonons, it was typically a factor of 1.4 from the measured value, and mostly too low. None of those was a metal or a magnet, or held hydrogen."}, "notes": ["The conductivity is a mean over directions, for the perfect lattice as it is at 0 K, whether or not that survives to this temperature.", "The force constants were fitted to the forces in 70 randomly displaced supercells, with Born charges found by perturbation theory in our DFT code with PBEsol+U, on the crystal as relaxed in that, with a U of 3.5 eV on Fe.", "The forces are those of the antiferromagnetic state that was calculated, at 0 K. Heat that the spins carry is left out, and so is their scattering of phonons. That scattering would lower the lattice's part, above all where the spins are disordered. In our test at 300 K, MnF₂, MnO and MnTe, and NiO and Fe₂O₃ with a U, came out at 0.7 to 1.4 times their measured conductivities, but Cr₂O₃ at 3.4 times.", "The strongest bonds set the cubic forces' share, which says little of a loosely held atom.", "The carriers' medians are weighted by the heat that each mode carries, and that of the free path needn't be the product of the other two. These medians follow whichever modes still carry the heat, so more scattering can raise them.", "Branches are counted from the lowest at each wavevector.", "The phonons' mesh has 315 wavevectors, and a listed mode's share of the heat is that of all its equivalent wavevectors together. The modes nearest Γ also stand for the longer waves that the mesh misses, so their shares, and those of the lowest frequencies, depend on the mesh. The four-phonon rates are sampled at random, so the lifetime and share of a mode that is scattered mostly that way can be far off.", "Tunnelling between branches is in the conductivity, and is left out of the shares of the heat and of the medians.", "The 4f levels of Tm, which scatter phonons and hold heat in a real crystal, are left out.", "An element's sites are numbered in the order in which the structure lists them.", "The heat capacity and the diffusivity too are the vibrations' alone.", "Wavevectors q are in the reciprocal axes of the conventional cell.", "Our tests of these vibrations against measurement had no crystal with a partly filled 4f shell in the core.", "The remaining notes are on the crystal's structure and ground state.", "Tm is calculated as trivalent, with its 4f electrons held in the core, so their moment and levels are left out. Its PAW file is pslibrary's, regenerated with an added f projector that was set by agreement with VASP.", "Tm's empty 4f level may really lie below the conduction band, and narrow the gap.", "In our tests on oxides, the gap in r²SCAN with a U missed measured ones by 0.5 eV on average, and was about as often too wide as too narrow.", "r²SCAN+U can choose the wrong magnetic order, or give one to a crystal that really has none."], "caution": "Some of these results are doubtful; see the notes after them.", "values": {"conductivity_W_per_m_K": 2.6, "conductivity_by_axis_W_per_m_K": {"a": 2.7, "b": 2.5, "c": 2.6}, "isotopically_pure_conductivity_W_per_m_K": 2.6, "conductivity_in_100_nm_grains_W_per_m_K": 2.2, "frequency_below_which_heat_is_carried_in_100_nm_grains_cm-1": {"50%": 76, "90%": 354}, "percent_of_heat_by_the_lowest_three_branches_in_100_nm_grains": 55, "lattice_thermal_diffusivity_mm2_per_s": 0.73, "isochoric_heat_capacity_MJ_per_m3_K": 3.54, "heat_carriers": {"median_free_path_nm": 15, "median_speed_km_per_s": 2.9, "median_lifetime_ps": 5.6, "percent_of_heat_capacity_that_carries_half_the_heat": 0.38}, "frequency_below_which_heat_is_carried_cm-1": {"50%": 60, "90%": 289}, "percent_of_heat_by_frequency_cm-1": {"0 to 50": 37, "50 to 100": 33, "100 to 150": 7, "150 to 200": 3, "200 to 250": 7, "250 to 300": 3, "300 to 350": 2, "350 to 400": 2, "400 to 450": 2, "over 450": 4}, "percent_of_heat_by_branch": {"1": 20, "2": 19, "3": 26, "4": 3, "5": 1, "6": 1, "7 to 60": 30}, "modes_that_carry_the_most_heat": [{"branch": 3, "at": "q = (0, 0, 1/9)", "equivalent_wavevectors": 2, "frequency_cm-1": 44, "speed_km_per_s": 5.9, "lifetime_ps": 21, "percent_of_heat": 6.9}, {"branch": 3, "at": "q = (1/7, 0, 0)", "equivalent_wavevectors": 2, "frequency_cm-1": 56, "speed_km_per_s": 6.0, "lifetime_ps": 15, "percent_of_heat": 6.8}, {"branch": 3, "at": "q = (1/7, 1/5, 0)", "equivalent_wavevectors": 4, "frequency_cm-1": 76, "speed_km_per_s": 5.3, "lifetime_ps": 7.3, "percent_of_heat": 4.2}, {"branch": 1, "at": "q = (1/7, 0, 1/9)", "equivalent_wavevectors": 4, "frequency_cm-1": 37, "speed_km_per_s": 3.0, "lifetime_ps": 18, "percent_of_heat": 3.4}, {"branch": 3, "at": "q = (0, 1/5, 0)", "equivalent_wavevectors": 2, "frequency_cm-1": 48, "speed_km_per_s": 4.8, "lifetime_ps": 9.9, "percent_of_heat": 3.0}, {"branch": 1, "at": "q = (0, 1/5, 0)", "equivalent_wavevectors": 2, "frequency_cm-1": 29, "speed_km_per_s": 3.1, "lifetime_ps": 24, "percent_of_heat": 2.9}, {"branch": 1, "at": "q = (0, 0, 1/9)", "equivalent_wavevectors": 2, "frequency_cm-1": 23, "speed_km_per_s": 3.1, "lifetime_ps": 32, "percent_of_heat": 2.9}, {"branch": 2, "at": "q = (1/7, 1/5, 1/9)", "equivalent_wavevectors": 8, "frequency_cm-1": 46, "speed_km_per_s": 2.9, "lifetime_ps": 9.3, "percent_of_heat": 2.8}], "heat_capacity_weighted_anharmonic_linewidth_percent_of_frequency": 5.9, "cubic_forces_at_classical_thermal_displacements_percent_of_harmonic": 20, "four_phonon_percent_of_heat_carrying_phonons_scattering": 18, "tunnelling_percent_of_conductivity": 26}, "structure": {"cell": {"a": 5.558, "b": 7.574, "c": 5.207}, "sites": [["Tm", "4c", 0.0724, 0.25, 0.4781], ["Fe", "4a", 0, 0, 0], ["O", "4c", 0.4532, 0.25, 0.6227], ["O", "8d", 0.1934, 0.5626, 0.6898]], "relaxed_in": "r²SCAN+U (U = 2.5 eV on Fe)", "starting_structure": "a measured one from the Crystallography Open Database"}, "ground_state": {"method": "r²SCAN+U", "program": "our DFT code", "energy_above_hull_meV_per_atom": 0, "magnetic_order_without_4f_moments": "antiferromagnetic"}, "notes_on_the_results": {"notes": ["The conductivity would be 20% higher without four-phonon scattering, and unchanged in the relaxation-time approximation.", "Our own correction for the longest sound waves, which phono3py's mesh samples poorly, gives 14% of the conductivity.", "The grains' walls are taken to scatter every phonon. The conductivity in grains includes 0.67 W/(m K) of tunnelling, which was calculated again with the walls' scattering added to the modes' widths.", "Tunnelling isn't calculated again for the mean values without four-phonon scattering and with one isotope of each element, but is held at 0.67 W/(m K).", "By the fitted force constants, the lowest optical mode at Γ is 73 cm⁻¹, with 77% of its kinetic energy on Tm and 15% on O (14% on O2); and the lowest mode of the waves that double the cell, at q = (1/2, 0, 1/2), is 57 cm⁻¹, moving the atoms mostly along b, with 78% of its kinetic energy on Tm and 12% on O (12% on O2). A mode can be low because its atoms are heavy, so these shares needn't show which atom is held most loosely.", "At 600 K its phonons are strongly damped. Heat then also shifts their frequencies, which is left out, and can change the value by a third or more.", "A separate calculation of its harmonic spectrum, by frozen waves, found no imaginary mode at its own wavevectors."]}, "run_times": {"this_property": ["Drawing of randomly displaced supercells: 2 s on 4 vCPUs (AMD EPYC).", "Our DFT code, r²SCAN+U single point, 74 runs (spin-polarised): from 13 s (60 atoms, 6 k-points) to 53 s (100 atoms, 2×2×2 k-mesh) on 16 vCPUs (AMD EPYC), summing to 36 min.", "Our DFT code, PBEsol+U single point (20 atoms, 54 k-points, spin-polarised): 45 s on 4 vCPUs (Intel Xeon).", "Our DFT code, PBEsol+U single point (20 atoms, 200 k-points, spin-polarised): 12 s on 16 vCPUs (AMD EPYC).", "Our DFT code, PBEsol+U relaxation (20 atoms, 54 k-points, spin-polarised, 7 steps): 32 s on 16 vCPUs (AMD EPYC).", "Our DFT code, PBEsol+U single point with band energies, 2 runs (20 atoms, 200 k-points, spin-polarised): 17 s (bands at 35 k-points) and 43 s (bands at 101 k-points) on 16 vCPUs.", "Our DFT code, PBEsol+U DFPT permittivity and Born charges with their ground state (20 atoms, 72 k-points, 288-point k-mesh for the field's response in a reduced basis, spin-polarised): 5.3 min on 16 vCPUs (AMD EPYC).", "phono3py and FourPhonon, phonon Boltzmann transport with three-phonon scattering and randomly sampled four-phonon processes, after a fit of force constants to given forces (20 atoms, 315 three-phonon q-points): 5.2 min on 16 vCPUs (AMD EPYC).", "Together these used 13 vCPU-hours."]}}